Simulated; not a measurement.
{"formula": "La2MgHfO6", "space_group": "P2_1/c", "property": "relaxed structure and formation energy", "method": {"name": "r²SCAN", "program": "dft", "known_error": "On oxides and halides in our tests, it missed measured formation enthalpies by 0.07 eV per atom and volumes by 1% on average. Its competing phases and elements may have used any of our builds. Put on one zero, their energies agreed within 0.13 meV per atom in nine of ten, but about one magnetic run in fifty ended in another state."}, "notes": ["A learned potential took the relaxation's first steps, and DFT finished it. No distortion of lower symmetry was looked for, except any that an order of spins or orbitals brings, so the crystal may be unstable against one.", "The values with spin–orbit coupling rest on a further run, with no atom moved. All the others leave it out.", "The hull is built from a list of measured and predicted phases of these elements, in the same method. Most of those were relaxed by a learned potential and then loosely by DFT, which in a few left the potential's cell as it was.", "In our tests the cohesive energies of 22 transition metals missed by 0.4 eV per atom on average, and a compound carries its elements' errors in proportion.", "A label such as O1 counts that element's sites, in the structure's order.", "Our list of phases has no other structure of this formula, so none was compared.", "The gap in r²SCAN is typically 20 to 30% too narrow, by our tests."], "values": {"formation_energy_eV_per_atom": -3.634, "energy_above_hull_meV_per_atom": 0, "cohesive_energy_eV_per_atom": 6.93, "band_gap_eV": 4.99, "gap_is_direct": false, "least_direct_gap_eV": 5.0, "density_g_per_cm3": 7.28, "volume_Å3_per_atom": 13.15, "magnetic_order": "none", "formation_energy_with_spin_orbit_eV_per_atom": -3.634, "band_gap_with_spin_orbit_eV": 4.99, "least_direct_gap_with_spin_orbit_eV": 4.99, "dimensions_of_bonding": 3, "is_polar": false, "nearest_neighbours_Å": {"Hf–O": 2.07, "Mg–O": 2.1, "La–O": 2.39}, "neighbours": {"La": "8 O at 2.39 to 2.89 Å [2 more O at 3.33 to 3.35 Å]", "Mg": "6 O (2 at 2.10 and 4 at 2.11 Å) [MgO₆ octahedron]", "Hf": "6 O (2 at 2.07 and 4 at 2.08 Å) [HfO₆ octahedron]", "O1": "1 Hf at 2.07 Å, 1 Mg at 2.11 Å and 3 La (1 at 2.42, 1 at 2.71 and 1 at 2.85 Å)", "O2": "1 Hf at 2.08 Å, 1 Mg at 2.10 Å and 3 La (1 at 2.42, 1 at 2.69 and 1 at 2.89 Å)", "O3": "1 Hf at 2.08 Å, 1 Mg at 2.11 Å and 2 La at 2.39 and 2.54 Å"}, "shortest_distances_of_other_pairs_Å": {"La–Mg": 3.32, "La–Hf": 3.33, "La–La": 3.96}, "lowest_mixture_of_other_formulas": [{"formula": "La2Hf2O7", "space_group": "Fd-3m", "share_of_atoms": 0.55, "formation_energy_eV_per_atom": -3.848, "structure_is_from": "the Materials Project"}, {"formula": "La2O3", "space_group": "P-3m1", "share_of_atoms": 0.25, "formation_energy_eV_per_atom": -3.683, "structure_is_from": "the Materials Project"}, {"formula": "MgO", "space_group": "Fm-3m", "share_of_atoms": 0.2, "formation_energy_eV_per_atom": -2.973, "structure_is_from": "the Materials Project"}], "energy_above_that_mixture_meV_per_atom": -3}, "structure": {"cell": {"a": 5.66, "b": 5.761, "c": 9.833, "beta": 124.92}, "sites": [["La", "4e", 0.2384, 0.0419, 0.7489], ["Mg", "2a", 0, 0, 0], ["Hf", "2d", 0.5, 0, 0.5], ["O", "4e", 0.1581, 0.2042, 0.451], ["O", "4e", 0.2443, 0.7079, 0.4484], ["O", "4e", 0.3463, 0.0296, 0.2516]], "relaxed_in": "r²SCAN", "before_relaxation": {"source": "a calculated one from the Alexandria database", "space_group": "P2_1/c", "cell": {"a": 5.683, "b": 5.804, "c": 9.886, "beta": 124.83}, "sites": [["La", "4e", 0.2371, 0.0444, 0.7487], ["Mg", "2a", 0, 0, 0], ["Hf", "2d", 0.5, 0, 0.5], ["O", "4e", 0.1556, 0.2017, 0.4493], ["O", "4e", 0.2444, 0.7075, 0.4458], ["O", "4e", 0.3516, 0.0334, 0.2527]]}}, "notes_on_the_results": {"notes": ["Through its 8 O, La shares faces with 1 Mg and 1 Hf, edges with 4 La, 2 Mg and 2 Hf, and corners with 6 La, 1 Mg and 1 Hf. Through its 6 O, Mg shares faces with 2 La, edges with 4 La, and corners with 2 La and 6 Hf. Through its 6 O, Hf shares faces with 2 La, edges with 4 La, and corners with 2 La and 6 Mg.", "The formation energy is relative to double hcp La, hcp Mg, hcp Hf and O₂ molecules.", "The relaxed crystal is itself among the listed phases, one from Alexandria.", "No moments survive from a start with parallel spins.", "The band gap is indirect, from the zone-boundary point k = (0.5, 0, 0) to Γ. The least direct gap lies at the zone-boundary point k = (0.5, 0, 0). Here k is in the reciprocal axes of the conventional cell."]}, "run_times": {"relaxation_and_ground_state": ["The learned potential PET-MAD, first guess at the structure, which DFT may not use (20 atoms): 11 s on 4 vCPUs (Intel Xeon).", "r²SCAN single point, 2 runs (20 atoms): 13 s (24 k-points) and 27 s (36 k-points, spin-polarised) on 4 vCPUs (AMD EPYC).", "r²SCAN single point (20 atoms, 150 k-points): 12 s on 16 vCPUs (AMD EPYC).", "r²SCAN relaxation (20 atoms, 36 k-points, 5 steps): 12 s on 16 vCPUs (AMD EPYC).", "r²SCAN single point with band energies (20 atoms, 36 k-points, bands at 96 k-points): 13 s on 16 vCPUs (AMD EPYC).", "r²SCAN single point with band energies (20 atoms, 36 k-points, bands at 20 k-points): 15 s on 4 vCPUs (AMD EPYC).", "r²SCAN+SOC single point with band energies (20 atoms, 24 k-points, bands at 11 k-points): 16 s on 16 vCPUs (AMD EPYC).", "Together these used 19 vCPU-minutes."]}}